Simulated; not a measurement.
{"formula": "SiC", "space_group": "P6_3mc", "property": "spontaneous polarisation and its reversal", "method": {"name": "r²SCAN, with a search for a non-polar structure from which the Berry phase could be followed, at 0 K", "program": "The DFT code, with our own scripts for that search"}, "notes": ["The reference was relaxed with its symmetry held, and is given with its own axes, origin and order of sites.", "Of two possible references that were found, DFT was given only the one that a learned potential, PET-OMat, chose after relaxing each itself. No value here is the potential's.", "The remaining notes are on the crystal's structure and ground state.", "The gap in r²SCAN is typically 20 to 30% too narrow, by our tests."], "caution": "Some of these results are doubtful; see the notes after them.", "structure": {"cell": {"a": 3.079, "c": 15.106}, "sites": [["Si", "2a", 0, 0, 0], ["Si", "2b", "1/3", "2/3", 0.1668], ["Si", "2b", "1/3", "2/3", 0.8333], ["C", "2a", 0, 0, 0.3746], ["C", "2b", "1/3", "2/3", 0.0418], ["C", "2b", "1/3", "2/3", 0.7083]], "relaxed_in": "r²SCAN", "starting_structure": "a measured one from the Crystallography Open Database"}, "values": {"spontaneous_polarisation_μC_per_cm2": null, "switching_barrier_upper_bound_meV_per_atom": null, "polar_well_depth_upper_bound_meV_per_atom": null, "ideal_switching_field_upper_bound_MV_per_cm": null, "reference_energy_above_the_crystal_meV_per_atom": 483, "reference_structure": {"space_group": "P6_3/mmc", "cell": {"a": 3.132, "c": 15.748}, "sites": [["Si", "2c", "1/3", "2/3", 0.25], ["Si", "4f", "1/3", "2/3", 0.6035], ["C", "2d", "1/3", "2/3", 0.75], ["C", "4f", "1/3", "2/3", 0.0978]]}}, "ground_state": {"method": "r²SCAN", "program": "dft", "energy_above_hull_meV_per_atom": 0, "magnetic_order": "none"}, "notes_on_the_results": {"notes": ["No polarisation or barrier is given. The reference is a non-polar structure halfway to the reversed crystal, but on the way to it the gap closes, or falls under 0.15 eV, in r²SCAN (whose gaps are usually too narrow). Routes that move the atoms far, as a large turn of a group does, or that shear the cell much, as sliding layers do, aren't tried.", "The reference lies so high that it says little of how firmly the crystal is polar, and no depth is given for the polar well.", "The remaining notes are on the crystal's structure and ground state.", "One structure of this formula that might lie lower, SiC (a second form in space group R3m, with 98 atoms in its primitive cell), went uncalculated, so the energy above the hull may be too low."], "on_the_method": {"known_error": "In our tests on eight crystals a second program repeated the reference's energy within about 4 meV per atom, but those references all had sound paths to their crystals, and lay less than 200 meV per atom above them."}}, "run_times": {"this_property": ["The learned potential PET-OMat, screening of polarisation-switching paths (12 atoms, 2 paths): 35 s on 4 vCPUs (Intel Xeon).", "r²SCAN relaxation, 2 runs (12 atoms): 4 s (432 k-points, 2 steps) and 35 s (96 k-points, 23 steps) on 16 vCPUs.", "r²SCAN relaxation (12 atoms, 60 k-points, 6 steps): 16 s on 4 vCPUs (AMD EPYC).", "r²SCAN single point with band energies, 3 runs (12 atoms, 128 k-points): from 2 s (bands at 15 k-points) to 14 s (bands at 67 k-points) on 4 vCPUs, summing to 21 s.", "r²SCAN single point with Berry-phase polarisation, 2 runs (12 atoms, 10×10×10 k-mesh): 20 to 22 s each on 4 vCPUs (AMD EPYC).", "r²SCAN single point with Berry-phase polarisation, 11 runs (12 atoms, 10×10×10 k-mesh): 30 to 52 s each on 16 vCPUs, summing to 6.7 min.", "Together these used 2.1 vCPU-hours."]}}